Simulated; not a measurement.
{"formula": "Ti4C3N", "space_group": "Pm-3m", "property": "relaxed structure and formation energy", "method": {"name": "r²SCAN", "program": "dft", "known_error": "On alloys and other crystals with few anions or none in our tests, it missed measured formation enthalpies by 0.05 eV per atom and volumes by 1.5% on average. Its competing phases and elements may have used one too. Put on one zero, their energies agreed within 0.13 meV per atom in nine of ten, but about one magnetic run in fifty ended in another state."}, "notes": ["A learned potential took the relaxation's first steps, and DFT finished it. No distortion of lower symmetry was looked for, except any that an order of spins or orbitals brings, so the crystal may be unstable against one.", "The hull is built from a list of measured and predicted phases of these elements, in the same method. Most of those were relaxed by a learned potential and then loosely by DFT, which in a few left the potential's cell as it was.", "In our tests the cohesive energies of 22 transition metals missed by 0.4 eV per atom on average, and a compound carries its elements' errors in proportion.", "The states at the Fermi level are averaged over about 0.1 eV.", "A label such as Ti1 counts that element's sites, in the structure's order.", "The formation energy is relative to ω-Ti (lower in r²SCAN than its usual form), graphite and N₂ molecules."], "structure": {"cell": {"a": 4.301}, "sites": [["Ti", "1a", 0, 0, 0], ["Ti", "3c", 0, 0.5, 0.5], ["C", "3d", 0.5, 0, 0], ["N", "1b", 0.5, 0.5, 0.5]], "relaxed_in": "r²SCAN", "before_relaxation": {"source": "an ordered model of a disordered alloy, made by putting other elements into a structure from the Materials Project or the Crystallography Open Database and relaxing it with the learned potential PET-OMat", "space_group": "Pm-3m", "cell": {"a": 4.312}, "sites": [["Ti", "1a", 0, 0, 0], ["Ti", "3c", 0, 0.5, 0.5], ["C", "3d", 0.5, 0, 0], ["N", "1b", 0.5, 0.5, 0.5]]}}, "values": {"formation_energy_eV_per_atom": -1.257, "energy_above_hull_meV_per_atom": 0, "cohesive_energy_eV_per_atom": 7.05, "band_gap_eV": 0.0, "states_at_fermi_level_per_eV_per_atom": 0.21, "unenhanced_sommerfeld_coefficient_mJ_per_K2_per_mol_of_atoms": 0.5, "density_g_per_cm3": 5.04, "volume_Å3_per_atom": 9.95, "magnetic_order": "none", "dimensions_of_bonding": 3, "is_polar": false, "nearest_neighbours_Å": {"Ti–C": 2.15, "Ti–N": 2.15}, "neighbours": {"Ti1": "6 C at 2.15 Å and 12 Ti at 3.04 Å [TiC₆ octahedron]", "Ti2": "4 C at 2.15 Å, 2 N at 2.15 Å and 12 Ti at 3.04 Å [TiC₄N₂ octahedron]", "C": "6 Ti at 2.15 Å", "N": "6 Ti at 2.15 Å"}, "lowest_mixture_of_other_formulas": [{"formula": "Ti5C4N", "space_group": "Immm", "share_of_atoms": 0.625, "formation_energy_eV_per_atom": -1.203, "structure_is_from": "Alexandria"}, {"formula": "Ti3C2N", "space_group": "Immm", "share_of_atoms": 0.375, "formation_energy_eV_per_atom": -1.342, "structure_is_from": "Alexandria"}], "energy_above_that_mixture_meV_per_atom": -2}, "notes_on_the_results": {"notes": ["Through its 6 C, Ti1 shares edges with 12 Ti, and corners with 6 Ti (Ti–C–Ti 180°). Through its 4 C and 2 N, Ti2 shares edges with 12 Ti, and corners with 6 Ti (Ti–N/C–Ti 180°).", "Another structure of this formula, one from the Materials Project in space group R-3m, lies 8 meV per atom above the crystal.", "No lower state came from starting with parallel spins."]}, "run_times": {"relaxation_and_ground_state": ["The learned potential PET-MAD, first guess at the structure, which DFT may not use (8 atoms): 10 s on 4 vCPUs (Intel Xeon).", "r²SCAN single point, 5 runs (8 atoms): from 4 s (108 k-points, spin-polarised) to 6 s (500 k-points, spin-polarised, light settings) on 4 vCPUs (AMD EPYC), summing to 25 s.", "r²SCAN relaxation (8 atoms, 500 k-points, 5 steps): 6 s on 4 vCPUs (AMD EPYC).", "r²SCAN single point with band energies (8 atoms, 9×9×9 k-mesh, bands at 118 k-points): 8 s on 4 vCPUs (AMD EPYC).", "Together these used 3.3 vCPU-minutes."]}}